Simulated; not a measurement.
{"title": "HF breaking the last Si–Si back bond of (*Si)SiHCl₂, with H₂O as the proton's relay, on Si(111), with one H on each top Si atom", "sort": "cleavage of the last back bond", "process": "chemical etching, by neutral molecules or atoms in a vacuum, with no ions, light or solvent", "equation": "(*Si)SiHCl₂ + HF(g) + H₂O(g) → *SiH + H₂O(g) + SiHCl₂F(g)", "notation": "A star marks an atom that is bound to the rest of the solid, a dot a dangling bond, and (g) one molecule or atom in the gas.", "surface": "Si(111), with one H on each top Si atom. In place of one H, a further Si atom with H, Cl and Cl was bound to the surface.", "molecules": ["HF, hydrogen fluoride", "H₂O, water"], "series": [{"series": "A molecule breaks one of a surface atom's bonds (the etchant: HF; the surface: Si(111), with one H on each top Si atom; the site: 1; the bond: to *Si (a back bond); the atom's end groups: HCl₂; the atom's bonds to the solid: 1; the added atom: Si)", "what_changes": "the proton's relay", "here": "H₂O"}, {"series": "A molecule breaks one of a surface atom's bonds (the etchant: HF; the proton's relay: H₂O; the surface: Si(111), with one H on each top Si atom; the site: 1; the bond: to *Si (a back bond); the atom's bonds to the solid: 1; the added atom: Si)", "what_changes": "the atom's end groups", "here": "HCl₂"}], "method": {"slab": "The slab was cut from the bulk crystal, with 3 bilayers and an H-capped back. The lowest bilayer and its H are held. For this record DFT relaxed all but the 27 held atoms of the slab's 75 (Si₅₅H₁₈Cl₂), in a periodic cell of 11.53 by 11.53 Å at 120° (1.15 nm²) that is 27.5 Å high. The cell's sides and the held atoms' places were set beforehand, with our DFT code, another plane-wave PAW code.", "dft": "Plane-wave PAW DFT in VASP 6.6.1, with a cutoff of 500 eV, a 2×2 mesh of k-points shifted from Γ by 0.5 and 0.5 of a step, Gaussian smearing of 0.01 eV and a dipole correction. Each gas is one molecule in a box, at the same cutoff. The PAW datasets are VASP's Cl_h, F_GW_new, H_GW, O_GW_new and Si, whose projectors are applied in real space on slabs. Structures were converged on r²SCAN+rVV10's own forces, to 0.03 eV/Å unless a doubt says otherwise, by our optimiser, in which a learned potential only chooses the next point. Each energy is then a single point from a fresh start, with its total moment held at a whole number. Where a closed shell on a slab had orbitals that polarise easily, or a narrow gap, a start with opposed moments was tried too, and a triplet if that won, if the gap was narrow or, in r²SCAN+rVV10, if one atom had filled and empty levels close together. A molecule with a small gap was tried at other total moments. Other methods began from r²SCAN+rVV10's moments, and on a slab kept an open shell's total. The lowest state is given, and that search can miss a lower one. The values in HSE06-D3(BJ), rev-vdW-DF2 and RPBE are such single points on r²SCAN+rVV10's structures, and not those methods' own minima or saddles. RPBE has no dispersion term, so can put a state that dispersion binds, as it does a large adsorbed molecule, far too high. Short launches in RPBE start each run, seed its spins, and print the charges of r²SCAN+rVV10's orbitals, which they then hold still. Their energies and forces, of which VASP can warn, aren't used. HSE06's exact exchange is on VASP's coarser grid (PRECFOCK = Fast), which by an estimate puts about 1% of such cases off by 0.02 to 0.05 eV, or over 10% of a small value.", "search": "Paths were searched with the potential PET-MAD (PET-MAD-S 1.6, learned from r²SCAN without spin), with D3(BJ) added. From 1 choice of reacting atoms it relaxed 153 poses with the bonds half made, tried to climb from 4 of them to saddles, and drove the bonds from 16 other starts, and found 4 paths, repeats included. 6 of the lowest paths were then tried in DFT. The record gives one that runs downhill from the gas if there is one, and otherwise the lowest, preferring those without side reactions. Each saddle has a negative curvature in DFT, and was followed down on both sides. A lower path, or another reaction altogether, may exist. Any barrier between the gas and the path's start wasn't searched for in DFT. Beside those counts, a second search from 22 new starts, with another learned potential, offered DFT two further paths. The lowest product was also sought by a second search, from new starts.", "clusters": "A value “on a cluster” is the slab's in HSE06-D3(BJ), plus the named method's less HSE06-D3(BJ)'s on H13Cl2FOSi5, which is cut from each structure around the reacting atoms, with H on its 9 cut bonds. A gas is its own cluster. Those runs are PySCF's, all-electron and scalar-relativistic (X2C), with density fitting and no counterpoise correction. The functionals are in x2c-TZVPPall with added diffuse functions, and the VV10 and rVV10 terms are evaluated on densities that were converged without them. CCSD(T) is on restricted Hartree–Fock orbitals in x2c-TZVPPall, with a frozen core, and without the empty natural orbitals that MP2 and HSE06 hardly fill. MP2 adds those orbitals and the step to x2c-QZVPPall with diffuse functions, without extrapolating. Whatever the cluster leaves out, such as most of a molecule's binding by dispersion, stays the hybrid's. As a test of the cut, the change from r²SCAN+rVV10 to HSE06-D3(BJ) in the barrier differs by 0.01 eV between cluster and slab, or 0% of that value. In six steps of deposition, ωB97M-V's values on a cluster lay a mean 0.07 eV (6%) from its values on the whole slab in our DFT code, mostly binding more, and 0.19 eV (25%) for one adsorption.", "zero_point_terms": "They are harmonic, from the vibrations of 13 atoms at and around the reacting bonds, with all the others held. DFT's are from central differences of 0.03 Å, which soften the turning of an X–H, so that a free H₂'s or HF's reads up to about 200i cm⁻¹. "}, "known_errors": ["Where 17 saddles from the same search were set against experiments, mostly for small molecules on silicon and metals, r²SCAN+rVV10's energy from the gas was off by 0.38 eV on average (70% of their mean size), and too low in 16. Against seven measured activation energies of eliminations from silanes, halodisilanes and germanes in the gas, r²SCAN+rVV10 with zero-point terms was off by 0.18 eV on average (8%), and missed our mark on the changes between like reactions (0.28 eV off, or about 100% of their mean size). On those molecules ωB97M-V (7%) and CCSD(T) (5%) met our marks. The highest step of one atom's removal didn't predict the measured activation energies of eight whole etches of Si and SiO₂, and missed our mark. Three of those, all by halogens or their atoms, had a stage for which no path to a stable product was found, and the other five were off by 0.8 eV on average (about 80%). These checks, and any counts of repeated searches, are from calculations in our DFT code, another code. The quickest 26 of 28 steps that were searched afresh in both codes had the same sort of outcome, though in one a search found only a part of the path. Their r²SCAN+rVV10 barriers and other energies differed by a mean 0.018 eV (under 2%), and by at most 0.05 eV but for two reaction energies (0.13 and 0.28 eV), whose searches probably found different products. The other 2 weren't compared.", "In a random 44 steps with a whole barrier, a harder search from another seed moved that by a mean 0.04 eV (3%), and lowered no highest saddle by over 0.05 eV, but in two it found only a barrier 0.3 or 0.5 eV (5 or 48%) higher. Of eight with a partial or stray path, it lowered one by 1.05 eV (75% of those barriers' mean). Of 11 with no barrier, it gave a saddle in one. ", "Energies are electronic ones, extrapolated to no smearing, with no zero-point, thermal or entropy terms and no spin–orbit coupling. They hold for this slab and coverage, and the slab's size wasn't varied for this case."], "doubts": ["Some of these results are doubtful; see the notes after them."], "reacting_bonds": {"mechanism_searched": "The reacting Si atom gains F, and the Si atom from which it parts gains H. The proton goes by way of H₂O, which takes it and gives up one of its own.", "site_and_mechanism": "by a relay", "bonds_to_form": ["Si72–F76", "O78–H77", "Si46–H79"], "bonds_to_break": ["F76–H77", "O78–H79", "Si72–Si46"]}, "outcome": "One saddle was found on the path.", "values": [{"quantity": "barrier"}, {"quantity": "saddle's energy from the gas"}, {"quantity": "reverse barrier"}, {"quantity": "adsorption energy", "definition": "The energy of the adsorbed complex less that of the reactants apart. It's negative where the gas binds, before it reacts. Only places near the reacting sites were searched.", "eV": {"r²SCAN+rVV10": -0.83, "CCSD(T) on a cluster": -0.67, "HSE06-D3(BJ)": -0.76, "rev-vdW-DF2": -0.77, "RPBE": -0.28, "ωB97M-V on a cluster": -0.72}, "agreement": "The slab's 3 methods with dispersion agree on the sign, and span 0.07 eV, or 8% of r²SCAN+rVV10's value. RPBE, without dispersion, has the same sign as r²SCAN+rVV10.", "zero_point_term_to_add_eV": {"r²SCAN+rVV10": 0.15}}, {"quantity": "reaction energy", "definition": "The energy of the products apart less that of the reactants apart. It's negative where the step releases energy. The surface after was relaxed from this path's end, and may not be in its lowest form.", "eV": {"r²SCAN+rVV10": -1.13, "CCSD(T) on a cluster": -1.02, "HSE06-D3(BJ)": -0.75, "rev-vdW-DF2": -0.94, "RPBE": -1.41, "ωB97M-V on a cluster": -1.04}, "agreement": "The slab's 3 methods with dispersion agree on the sign, and span 0.38 eV, or 34% of r²SCAN+rVV10's value. RPBE, without dispersion, has the same sign as r²SCAN+rVV10.", "zero_point_term_to_add_eV": {"r²SCAN+rVV10": 0.02}}, {"quantity": "reaction energy before anything leaves", "definition": "The energy of the path's end less that of the reactants apart.", "eV": {"r²SCAN+rVV10": -1.61, "CCSD(T) on a cluster": -1.49, "HSE06-D3(BJ)": -1.29, "rev-vdW-DF2": -1.38, "RPBE": -1.25, "ωB97M-V on a cluster": -1.56}, "agreement": "The slab's 3 methods with dispersion agree on the sign, and span 0.32 eV, or 20% of r²SCAN+rVV10's value. RPBE, without dispersion, has the same sign as r²SCAN+rVV10.", "zero_point_term_to_add_eV": {"r²SCAN+rVV10": 0.08}}, {"quantity": "desorption energy of what leaves", "definition": "The energy of the products apart less that of the path's end. It includes the surface's relaxation afterwards, and no barrier to it was searched for.", "eV": {"r²SCAN+rVV10": 0.47, "CCSD(T) on a cluster": 0.47, "HSE06-D3(BJ)": 0.53, "rev-vdW-DF2": 0.44, "RPBE": -0.16, "ωB97M-V on a cluster": 0.53}, "agreement": "The slab's 3 methods with dispersion agree on the sign, and span 0.09 eV, or 19% of r²SCAN+rVV10's value. RPBE, without dispersion, has the opposite sign to r²SCAN+rVV10.", "zero_point_term_to_add_eV": {"r²SCAN+rVV10": -0.06}}], "notes": ["A separate search over sites and conformers found no product of this equation alone that lies more than 0.05 eV below this path's."], "states": {"about": "All of these are r²SCAN+rVV10's, unless a key names another method. An atom's number is its place in the cell, and a bonded neighbour is any atom within about 1.3 times the sum of the covalent radii, which at a saddle can be a mere contact. Energies count from the surface before the step, with any arriving gas far away. An imaginary wavenumber is from DFT's curvature along a direction that the optimiser's model gave, so its size is roughly a lower limit. Stiff vibrations are the harmonic ones above 1300 cm⁻¹, of the atoms around the reacting bonds alone. A slab's gap and edges are those of the whole thin slab at its k-points, surface states and underside included, so they aren't the material's own. Those points omit Γ, so they can overstate even the slab's gap, and serve only to compare states. Where a molecule has no bound empty level, its LUMO is a state of its box. The dipole is the whole cell's, and is positive where its positive end is on top. Bader's charges are left out where their basins were doubtful, and on a slab with covalent bonds between like atoms, where their signs can mislead. Hirshfeld's are on another scale, and are usually several times smaller. ", "in_order": [{"state": "the surface before the step", "is": "a minimum", "lengths_Å": {"Si72–Si46": 2.34}, "stiff_vibrations_per_cm": [2220], "bonded_neighbours_Å": {"Si46": "Si72 2.34, Si37 2.35, Si43 2.35, Si45 2.35", "Si72": "H73 1.48, Cl75 2.05, Cl74 2.05, Si46 2.34"}, "hirshfeld_charges_e": {"Si46": -0.01, "Si72": 0.26}, "gap_eV": {"r²SCAN+rVV10": 1.43, "HSE06-D3(BJ)": 1.85}, "band_edges_from_the_vacuum_eV": {"r²SCAN+rVV10": {"highest_filled": -5.32, "lowest_empty": -3.88}, "HSE06-D3(BJ)": {"highest_filled": -5.6, "lowest_empty": -3.74}}, "dipole_e_Å": -0.16}, {"state": "the first arriving gas", "is": "a molecule of HF", "lengths_Å": {"F76–H77": 0.92}, "stiff_vibrations_per_cm": [4055], "bonded_neighbours_Å": {"F76": "H77 0.92", "H77": "F76 0.92"}, "hirshfeld_charges_e": {"F76": -0.22, "H77": 0.22}, "homo_lumo_gap_eV": {"r²SCAN+rVV10": 9.72, "HSE06-D3(BJ)": 10.73}}, {"state": "the second arriving gas", "is": "a molecule of H₂O", "lengths_Å": {"O78–H79": 0.96}, "stiff_vibrations_per_cm": [1629, 3778, 3882], "bonded_neighbours_Å": {"O78": "H79 0.96, H80 0.96", "H79": "O78 0.96"}, "hirshfeld_charges_e": {"O78": -0.31, "H79": 0.15}, "homo_lumo_gap_eV": {"r²SCAN+rVV10": 7.19, "HSE06-D3(BJ)": 7.95}}, {"state": "the adsorbed complex", "is": "a minimum off the path, the lowest that was found with the gas whole, which may lie at another site", "energy_eV": -0.83, "lengths_Å": {"O78–H77": 1.6, "F76–H77": 0.96, "O78–H79": 0.97, "H80–Cl74": 2.51, "H79–H65": 2.06}, "stiff_vibrations_per_cm": [1633, 2233, 3273, 3699, 3779], "bonded_neighbours_Å": {"H65": "Si48 1.50", "Cl74": "Si72 2.07", "F76": "H77 0.96", "H77": "F76 0.96", "O78": "H79 0.97, H80 0.97", "H79": "O78 0.97", "H80": "O78 0.97"}, "hirshfeld_charges_e": {"H65": -0.08, "Cl74": -0.06, "F76": -0.24, "H77": 0.12, "O78": -0.22, "H79": 0.14, "H80": 0.13}, "gap_eV": {"r²SCAN+rVV10": 1.43, "HSE06-D3(BJ)": 1.85}, "dipole_e_Å": -0.24}, {"state": "the path's start", "is": "a minimum", "energy_eV": -0.64, "lengths_Å": {"Si72–F76": 3.81, "O78–H77": 1.64, "Si46–H79": 5.02, "F76–H77": 0.95, "O78–H79": 0.97, "Si72–Si46": 2.34}}, {"state": "the saddle", "is": "a saddle", "energy_eV": 1.09, "lengths_Å": {"Si72–F76": 1.7, "O78–H77": 0.99, "Si46–H79": 1.95, "F76–H77": 1.88, "O78–H79": 1.19, "Si72–Si46": 2.65}, "angles_deg": {"H77–F76–Si72": 93, "Si46–Si72–F76": 85, "F76–H77–O78": 127, "H79–O78–H77": 98, "O78–H79–Si46": 160, "Si72–Si46–H79": 53}, "imaginary_wavenumber_per_cm": 694, "stiff_vibrations_per_cm": [1444, 1576, 2155, 3424, 3669], "bonded_neighbours_Å": {"Si46": "Si43 2.37, Si45 2.38, Si37 2.39, Si72 2.65", "Si72": "H73 1.48, F76 1.70, Cl75 2.05, Cl74 2.18, Si46 2.65", "F76": "Si72 1.70", "H77": "O78 0.99", "O78": "H80 0.97, H77 0.99, H79 1.19", "H79": "O78 1.19"}, "hirshfeld_charges_e": {"Si46": -0.01, "Si72": 0.27, "F76": -0.21, "H77": 0.18, "O78": -0.07, "H79": 0.07}, "gap_eV": {"r²SCAN+rVV10": 1.44, "HSE06-D3(BJ)": 1.86}, "dipole_e_Å": 0.02}, {"state": "the path's end", "is": "a minimum", "energy_eV": -1.61, "lengths_Å": {"Si72–F76": 1.59, "O78–H77": 0.96, "Si46–H79": 1.49, "F76–H77": 2.55, "O78–H79": 2.9, "Si72–Si46": 4.68}, "stiff_vibrations_per_cm": [1624, 2185, 2343, 3752, 3853], "bonded_neighbours_Å": {"Si46": "H79 1.49, Si43 2.34, Si45 2.34, Si37 2.35", "Si72": "H73 1.46, F76 1.59, Cl74 2.03, Cl75 2.03", "F76": "Si72 1.59", "H77": "O78 0.96", "O78": "H80 0.96, H77 0.96", "H79": "Si46 1.49"}, "hirshfeld_charges_e": {"Si46": 0.05, "Si72": 0.43, "F76": -0.17, "H77": 0.15, "O78": -0.28, "H79": -0.08}, "gap_eV": {"r²SCAN+rVV10": 1.43, "HSE06-D3(BJ)": 1.85}, "dipole_e_Å": -0.09}, {"state": "the surface after the step", "is": "a minimum", "lengths_Å": {"Si46–H79": 1.5}, "stiff_vibrations_per_cm": [2144], "bonded_neighbours_Å": {"Si46": "H79 1.50, Si45 2.35, Si43 2.35, Si37 2.35", "H79": "Si46 1.50"}, "hirshfeld_charges_e": {"Si46": 0.06, "H79": -0.07}, "gap_eV": {"r²SCAN+rVV10": 1.43, "HSE06-D3(BJ)": 1.85}, "band_edges_from_the_vacuum_eV": {"r²SCAN+rVV10": {"highest_filled": -5.05, "lowest_empty": -3.62}, "HSE06-D3(BJ)": {"highest_filled": -5.29, "lowest_empty": -3.43}}, "dipole_e_Å": 0.0}, {"state": "the first leaving gas", "is": "a molecule of H₂O", "lengths_Å": {"O78–H77": 0.96}, "stiff_vibrations_per_cm": [1636, 3780, 3883], "bonded_neighbours_Å": {"H77": "O78 0.96", "O78": "H77 0.96, H80 0.96"}, "hirshfeld_charges_e": {"H77": 0.15, "O78": -0.31}, "homo_lumo_gap_eV": {"r²SCAN+rVV10": 7.2, "HSE06-D3(BJ)": 7.96}}, {"state": "the second leaving gas", "is": "a molecule of SiHCl₂F", "lengths_Å": {"Si72–F76": 1.58}, "stiff_vibrations_per_cm": [2315], "bonded_neighbours_Å": {"Si72": "H73 1.46, F76 1.58, Cl75 2.02, Cl74 2.02", "F76": "Si72 1.58"}, "hirshfeld_charges_e": {"Si72": 0.43, "F76": -0.19}, "homo_lumo_gap_eV": {"r²SCAN+rVV10": 8.07, "HSE06-D3(BJ)": 8.75}}]}, "structures": {"about": "Positions in Å of the reacting groups and the atoms that hold them, with the vacuum along +z. The minima and saddles are r²SCAN+rVV10's. The slab is periodic in its plane, so two bonded atoms may be printed a cell apart.", "the path's start": "Si37 5.78 5.55 13.80; Si43 1.92 5.56 13.77; Si45 3.86 2.22 13.77; Si46 3.84 4.44 14.53; Si72 3.70 4.33 16.86; H73 2.53 3.54 17.30; Cl74 5.36 3.42 17.66; Cl75 3.55 6.19 17.69; F76 0.27 4.46 18.53; H77 0.23 3.53 18.38; O78 0.20 1.92 18.09; H79 0.69 1.68 17.28; H80 0.62 1.41 18.79", "the saddle": "Si37 5.77 5.55 13.88; Si43 1.95 5.55 13.81; Si45 3.88 2.22 13.83; Si46 3.83 4.42 14.72; Si72 4.18 4.77 17.32; H73 3.64 4.00 18.47; Cl74 5.73 3.24 17.06; Cl75 5.43 6.28 17.93; F76 2.77 5.71 17.24; H77 1.64 4.21 17.24; O78 1.78 3.35 16.78; H79 2.74 3.67 16.14; H80 2.10 2.70 17.43", "the path's end": "Si37 5.77 5.55 13.78; Si43 1.92 5.55 13.75; Si45 3.85 2.21 13.75; Si46 3.83 4.43 14.50; Si72 5.46 5.25 18.81; H73 4.80 5.34 20.11; Cl74 5.59 3.33 18.15; Cl75 7.34 6.00 18.94; F76 4.72 6.14 17.73; H77 2.36 5.18 17.88; O78 2.54 4.58 18.61; H79 3.78 4.41 15.99; H80 2.46 3.70 18.22"}, "notes_on_the_results": {"doubts": ["Another proposed path, which might be lower, came to nothing in DFT. It reacted in another way first."]}, "run_times": ["relaxations with the learned potential PET-MAD and D3(BJ) (75 atoms): 35 s on 8 vCPUs (AMD EPYC).", "search for the step's paths with the learned potential PET-MAD and D3(BJ) (80 atoms): 2,519 s on 16 vCPUs (AMD EPYC).", "starts for a second search with the learned potential PET-MAD and D3(BJ) (80 atoms): 332 s on 8 vCPUs (AMD EPYC).", "searches for saddles and their ends with a learned potential, and not DFT (80 atoms): 294 s on one shared H100.", "single points on a second search's paths with the learned potential PET-MAD and D3(BJ) (80 atoms): 56 s on 4 vCPUs (Intel Xeon).", "search for the lowest product with the learned potential PET-MAD and D3(BJ), 2 runs (77 to 80 atoms): 100 to 117 s each on 16 vCPUs (AMD EPYC).", "first guesses at the step's saddles with the learned potential PET-MAD and D3(BJ) (77 atoms): 289 s on 16 vCPUs (AMD EPYC).", "relaxations with a learned potential, and not DFT (72 atoms): 14 s on one shared H100.", "checks of the proposed structures with the learned potential PET-MAD and D3(BJ) (77 atoms): 33 s on 8 vCPUs (Intel Xeon).", "single points of a molecule or a capped cluster in HSE06-D3(BJ), ωB97M-V, r²SCAN+rVV10, in a triple-zeta basis, in PySCF, 9 runs (2 to 22 atoms): 7 to 226 s each on 8 vCPUs (AMD EPYC).", "CCSD(T) of a molecule or a capped cluster in a triple-zeta basis, with MP2 in a quadruple-zeta one, in PySCF, 4 runs (17 to 22 atoms): 243 to 1,627 s each on 16 vCPUs (AMD EPYC, Intel Xeon).", "CCSD(T) of a molecule or a capped cluster in a triple-zeta basis, with MP2 in a quadruple-zeta one, in PySCF, 5 runs (2 to 14 atoms): 6 to 56 s each on 8 vCPUs (AMD EPYC)."]}